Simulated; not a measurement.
{"material": "amorphous Zr₅₂Y₄₈ oxide", "family": "amorphous high-κ oxides", "design": {"base": "Y", "second": "Zr", "second_percent": 52, "third": null, "third_percent": 0, "fourth": null, "fourth_percent": 0, "nitrogen": 0}, "nominal_atomic_percent": {"O": 63.77, "Y": 17.39, "Zr": 18.84}, "method": "One cell of this glass, which learned potentials quenched from the melt and DFT then relaxed. One cell's values scatter about the glass's. Springs kept the hot anions from pairing. So fast a quench leaves more disorder than a real glass has, and the composition may really crystallise or unmix. VASP then calculated the cells in r²SCAN+rVV10 at one k-point, without spin. A cell counts as relaxed if no force is over 0.15 eV/Å. A learned potential proposes how the ions follow a strain or a field, and directions in which it slides are pinned. That can leave one cell's modulus a fifth too high. The moduli are Voigt's averages, an upper bound. Neighbours are counted within 1.32 times the cation's usual distance to its three nearest anions, and their means are over the cations. The mean bond length averages each kind of bond's median. The formation energy is from the elements' crystals and molecules, whose runs had their own cutoff and k-meshes, with no correction. The electrons' responses are plain r²SCAN's. The spectrum is of independent electrons on a finer mesh, with the empty bands raised by HSE06's shift. Tauc's line is fitted where α is 30,000 to 200,000 per cm, and no gap is given where it ends well below the cells' lowest transitions. The index is at 633 nm, from ε∞ in a finite field, with that spectrum's dispersion.", "check_against_measurements": {"summary": "Against measurements on dense films and bulk glasses of oxides and oxynitrides, this method's mean error, and its root-mean-square error in a change, were: density 1% low and 5% (45 cases); Young's modulus 18% low and 21% (29 cases); index 1% high and 3% (34 cases); dielectric constant κ 3% low and 37% (76 cases); Tauc gap 13% low and 23% (31 cases, and 1 with no value). Over amorphous materials of all sorts, they were 1% high and 2% for 50 bond lengths, and 1% high and 13% for 53 coordination numbers. No formation energy or thermal conductivity was compared.", "properties": {"density": {"bar": "met", "least_change_taken_as_resolved": "12%"}, "Young's modulus": {"bar": "missed, with an error in a change of 21% (23% among films), against a bar of 11% and 64% for predicting no change", "least_change_taken_as_resolved": "26%"}, "refractive index": {"bar": "missed, with an error in a change of 4.1% among films, against a bar of 3.5% and 19% for predicting no change", "least_change_taken_as_resolved": "7%"}, "dielectric constant κ": {"bar": "missed, with an error in a change of 37% (45% among films), against a bar of 15% and 90% for predicting no change", "least_change_taken_as_resolved": "57%"}, "Tauc gap": {"bar": "missed, with an error in a change of 23%, against a bar of 9% and 39% for predicting no change", "least_change_taken_as_resolved": "26%"}, "mean bond length": {"bar": "missed, with an error in a change of 2.7% among films, against a bar of 2% and 22% for predicting no change", "least_change_taken_as_resolved": "4%"}, "mean coordination number": {"bar": "missed, with an error in a change of 13% (15% among films), against a bar of 10% and 69% for predicting no change", "least_change_taken_as_resolved": "17%"}}}, "known_limit": "In the comparison with measurements, five of nine films with much La or Zr had a calculated κ of 1.6 to 1.8 times the measured one, though two of LaLuO₃ had a third too little. So a rise in κ that comes from adding either may not be real.", "atoms_in_the_cell": {"O": 65, "Y": 18, "Zr": 19}, "density_g_per_cm3": 5.304, "youngs_modulus_gpa": 144.57, "mean_coordination": 6.378, "mean_bond_length_angstrom": 2.214, "formation_energy_ev_per_atom": -3.779, "static_dielectric_constant": 21.139, "refractive_index": 2.078, "tauc_gap_ev": 5.224, "bulk_modulus_gpa": 125.929, "shear_modulus_gpa": 55.236, "electronic_dielectric_constant": 4.182, "hse06_gap_between_levels_at_gamma_ev": 5.041, "failures": [], "structure_from_the_learned_potential": {"cubic_cell_side_angstrom": 11.114, "positions_angstrom": {"O": [[7.841, 1.885, 4.196], [6.984, 10.371, 4.247], [5.674, 8.547, 0.833], [10.934, 9.577, 6.705], [6.073, 1.648, 7.563], [7.949, 3.242, 10.122], [3.341, 2.573, 8.181], [2.763, 2.662, 5.614], [0.328, 6.444, 6.273], [2.683, 7.645, 1.0], [2.516, 8.071, 7.183], [0.128, 5.526, 2.266], [10.936, 8.109, 1.397], [9.067, 7.553, 7.848], [4.777, 6.14, 2.912], [7.004, 0.572, 10.164], [9.037, 10.66, 0.739], [3.816, 10.722, 2.431], [3.672, 5.168, 6.864], [2.42, 10.852, 5.74], [8.264, 9.961, 6.554], [8.078, 4.042, 5.721], [9.783, 10.254, 4.013], [6.4, 9.401, 9.213], [10.816, 4.509, 4.835], [0.614, 3.103, 7.445], [0.827, 10.704, 0.711], [6.481, 10.971, 1.623], [9.434, 10.372, 9.378], [8.498, 8.113, 11.032], [5.525, 3.231, 2.419], [5.14, 7.632, 7.015], [10.766, 2.348, 0.272], [9.557, 1.831, 8.814], [1.342, 0.092, 3.276], [2.488, 1.71, 0.118], [5.203, 2.981, 10.918], [6.873, 6.728, 8.798], [8.035, 4.674, 2.692], [4.227, 8.746, 4.649], [7.45, 7.392, 5.699], [8.183, 2.25, 1.326], [7.64, 8.382, 2.785], [10.647, 7.211, 9.871], [2.428, 5.48, 4.272], [5.177, 4.359, 4.901], [2.701, 2.443, 2.652], [1.147, 8.405, 4.058], [3.092, 4.829, 1.132], [3.463, 10.947, 8.053], [5.262, 1.64, 5.125], [5.914, 4.244, 7.791], [9.632, 7.106, 4.13], [1.35, 4.771, 9.931], [4.413, 10.946, 10.512], [4.105, 5.77, 9.897], [9.269, 4.878, 8.269], [0.756, 0.533, 8.548], [0.099, 0.945, 5.93], [6.901, 5.763, 0.402], [10.58, 2.018, 2.977], [5.721, 10.209, 6.884], [9.657, 5.223, 0.094], [8.604, 1.4, 6.597], [1.069, 9.105, 9.778]], "Y": [[7.813, 3.121, 7.92], [4.698, 1.175, 1.044], [4.643, 6.653, 0.744], [9.196, 5.918, 6.193], [1.836, 9.238, 2.108], [10.743, 3.649, 9.431], [8.766, 6.806, 1.829], [9.918, 3.751, 1.833], [1.01, 6.327, 0.346], [0.459, 7.935, 7.938], [4.333, 6.552, 5.046], [3.304, 0.961, 4.138], [5.515, 9.346, 2.879], [8.387, 0.404, 2.671], [1.61, 4.601, 6.299], [9.951, 2.537, 5.098], [3.206, 3.668, 10.214], [2.245, 10.885, 9.984]], "Zr": [[6.844, 3.79, 0.599], [5.436, 0.078, 8.8], [8.432, 8.793, 4.575], [4.633, 3.101, 6.618], [9.922, 0.072, 7.618], [8.745, 6.392, 9.674], [3.676, 4.318, 2.896], [6.872, 3.651, 4.015], [5.048, 5.985, 8.236], [0.46, 6.415, 4.04], [1.859, 1.402, 7.172], [0.502, 10.222, 4.905], [1.056, 1.409, 1.639], [8.832, 1.277, 10.616], [3.745, 9.385, 6.558], [10.463, 9.207, 10.87], [7.084, 9.688, 0.024], [6.913, 0.52, 5.834], [7.129, 8.41, 7.505]]}}, "structure_relaxed_by_dft": {"cubic_cell_side_angstrom": 11.104, "positions_angstrom": {"O": [[7.831, 1.873, 4.2], [6.964, 10.359, 4.24], [5.656, 8.539, 0.819], [10.927, 9.551, 6.704], [6.063, 1.659, 7.547], [7.975, 3.247, 10.116], [3.337, 2.564, 8.183], [2.747, 2.654, 5.615], [0.318, 6.434, 6.257], [2.688, 7.633, 1.021], [2.523, 8.04, 7.181], [0.122, 5.526, 2.266], [10.927, 8.098, 1.406], [9.05, 7.547, 7.844], [4.779, 6.145, 2.909], [7.003, 0.582, 10.151], [9.033, 10.643, 0.738], [3.81, 10.722, 2.415], [3.656, 5.161, 6.856], [2.421, 10.842, 5.738], [8.262, 9.954, 6.545], [8.058, 4.038, 5.712], [9.778, 10.252, 4.024], [6.407, 9.402, 9.203], [10.797, 4.5, 4.819], [0.603, 3.089, 7.439], [0.822, 10.69, 0.712], [6.478, 10.961, 1.622], [9.431, 10.349, 9.37], [8.494, 8.104, 11.023], [5.517, 3.231, 2.405], [5.136, 7.64, 7.002], [10.756, 2.346, 0.27], [9.556, 1.826, 8.799], [1.34, 0.094, 3.281], [2.497, 1.71, 0.129], [5.217, 2.993, 10.891], [6.851, 6.721, 8.789], [8.028, 4.657, 2.681], [4.212, 8.748, 4.637], [7.435, 7.39, 5.685], [8.174, 2.238, 1.325], [7.651, 8.404, 2.75], [10.633, 7.206, 9.871], [2.424, 5.479, 4.264], [5.154, 4.357, 4.881], [2.685, 2.454, 2.665], [1.154, 8.396, 4.059], [3.083, 4.82, 1.133], [3.459, 10.93, 8.049], [5.257, 1.658, 5.109], [5.904, 4.249, 7.774], [9.619, 7.111, 4.122], [1.347, 4.774, 9.904], [4.426, 10.938, 10.507], [4.086, 5.767, 9.888], [9.257, 4.88, 8.253], [0.758, 0.518, 8.553], [0.093, 0.933, 5.941], [6.905, 5.762, 0.384], [10.557, 2.004, 2.974], [5.716, 10.206, 6.876], [9.645, 5.221, 0.098], [8.593, 1.4, 6.595], [1.089, 9.078, 9.778]], "Y": [[7.798, 3.125, 7.917], [4.717, 1.184, 1.041], [4.649, 6.637, 0.736], [9.172, 5.916, 6.184], [1.844, 9.228, 2.117], [10.726, 3.645, 9.421], [8.798, 6.806, 1.836], [9.92, 3.75, 1.837], [1.019, 6.324, 0.344], [0.458, 7.909, 7.94], [4.317, 6.553, 5.035], [3.299, 0.963, 4.136], [5.502, 9.331, 2.867], [8.392, 0.401, 2.666], [1.596, 4.585, 6.296], [9.943, 2.528, 5.1], [3.203, 3.664, 10.211], [2.254, 10.866, 9.988]], "Zr": [[6.857, 3.791, 0.606], [5.443, 0.087, 8.791], [8.416, 8.795, 4.564], [4.617, 3.105, 6.612], [9.909, 0.067, 7.608], [8.722, 6.389, 9.672], [3.669, 4.313, 2.903], [6.858, 3.638, 4.01], [5.028, 5.988, 8.223], [0.462, 6.413, 4.048], [1.86, 1.386, 7.172], [0.508, 10.2, 4.913], [1.051, 1.404, 1.641], [8.833, 1.28, 10.607], [3.748, 9.369, 6.56], [10.455, 9.196, 10.86], [7.084, 9.679, 0.031], [6.908, 0.528, 5.825], [7.123, 8.407, 7.5]]}}, "run_times": ["melt and quench on the learned potential PET-MAD-S 1.6 (with VASP's single points, to correct its pressure), 6 runs (97 to 102 atoms): 6,747 to 11,635 s each on 4 vCPUs (AMD EPYC).", "r²SCAN+rVV10 relaxation in VASP, 5 runs (102 atoms): 287 to 593 s each on 16 vCPUs (AMD EPYC, Intel Xeon).", "r²SCAN response to a field in VASP, 3 runs (102 atoms): 1,198 to 3,186 s each on 16 vCPUs (AMD EPYC, Intel Xeon).", "r²SCAN+rVV10 force constants in VASP, 3 runs (102 atoms): 545 to 573 s each on 16 vCPUs (AMD EPYC, Intel Xeon).", "r²SCAN+rVV10 elastic constants in VASP, 5 runs (102 atoms): 732 to 1,770 s each on 16 vCPUs (AMD EPYC, Intel Xeon).", "HSE06 levels in VASP, 3 runs (102 atoms): 425 to 452 s each on 16 vCPUs (AMD EPYC).", "r²SCAN optical spectrum in VASP, 3 runs (102 atoms): 1,062 to 1,167 s each on 16 vCPUs (AMD EPYC)."]}